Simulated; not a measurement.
{"formula": "Ga2Se3", "space_group": "Cc", "property": "band gap", "method": {"name": "HSE06, without phonons or spin–orbit coupling, but for the values that name the coupling", "program": "our DFT code", "known_error": "In our tests on 150 semiconductors to which it gave 1 to 4 eV, HSE06 missed the measured gap by 0.3 eV on average, and was up to about 1 eV too narrow in ionic ones."}, "caution": "The crystal's structure or ground state is in some doubt; see the notes after the results.", "values": {"band_gap_eV": 2.11, "gap_type": "direct", "valence_top_at": "Γ", "conduction_bottom_at": "Γ", "least_direct_gap_eV": 2.11, "band_gap_with_spin_orbit_eV": 2.07}, "measured": ["The measured band gap is 2.28 eV, at an unstated temperature, by optical absorption, taken here to be of the form with space group Cc (Hanada et al., Transactions of the Materials Research Society of Japan, 1996).", "A measured gap includes the effects of vibrations and of spin–orbit coupling, which usually narrow it, and an optical one is lower again by the exciton's binding. Where the gap is indirect, a value that isn't said to be direct or indirect may be the lowest direct gap.", "Measured: band gap 1.96 eV (β, 300 K, indirect, electroabsorption).", "Measured: band gap 1.98 eV (β, 300 K, electrical).", "Measured: band gap 2.04 eV (β, 77 K, indirect, electroabsorption)."], "structure": {"cell": {"a": 6.727, "b": 11.827, "c": 6.695, "beta": 108.64}, "sites": [["Ga", "4a", 0, 0.0852, 0], ["Ga", "4a", 0.0321, 0.2512, 0.5035], ["Se", "4a", 0.1341, 0.4146, 0.3634], ["Se", "4a", 0.145, 0.2566, 0.8899], ["Se", "4a", 0.1619, 0.0781, 0.3851]], "relaxed_in": "r²SCAN", "starting_structure": "a measured one from the Crystallography Open Database"}, "ground_state": {"method": "r²SCAN", "program": "our DFT code", "energy_above_hull_meV_per_atom": 0, "band_gap_eV": 1.62, "magnetic_order": "none"}, "notes_on_the_results": {"notes": ["The gap with spin–orbit coupling is HSE06's, less the 0.04 eV that the coupling takes from the gap in r²SCAN on this structure.", "The remaining notes are on the crystal's structure and ground state.", "Only estimates put some other structures of this formula higher, so one may still be lower. They rest partly on a stored DFT result in VASP's r²SCAN, shifted by a fit to the scale of our DFT code's r²SCAN, and partly on a structure that a learned potential relaxed, and DFT didn't."]}, "run_times": {"this_property": ["Our DFT code, HSE06 single point with band energies (10 atoms, 36 k-points, bands at 1 k-point): 79 s on 16 vCPUs (Intel Xeon).", "Our DFT code, r²SCAN+SOC single point with band energies (10 atoms, 36 k-points, with a search for the band edges): 5.0 min on 16 vCPUs (Intel Xeon).", "Together these used 1.7 vCPU-hours.", "Of these, the runs added for a study of the band edges with spin–orbit coupling used 79 vCPU-minutes."]}}